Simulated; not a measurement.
{"formula": "BaIn2As2", "space_group": "P2/m", "property": "large polarons", "method": {"name": "r²SCAN+rVV10, by Fröhlich's model and Feynman's solution of it, from the band masses, the Born charges and the vibrations at Γ, with the response to a field in r²SCAN", "program": "dft", "known_error": "In our tests on six simple semiconductors and halides, the electrons' coupling lay within 20% of the value that follows from measurements in five (listed by Devreese, arXiv:cond-mat/0004497) and was half of it in CuCl (whose measured phonon we took from memory), and holes, edges of d or f bands and compounds of Pb, Bi or Po weren't tested."}, "notes": ["Spin–orbit coupling is left out. Where an edge is made of the levels of In or As, other than s levels, it can change that carrier's mass severalfold, and the other values change with the mass.", "Masses are in electron masses, at the polar phonons' energy from each band edge, and α is the Fröhlich coupling. The model leaves out short-range forces, which can trap a carrier whatever its α.", "Here k is in the reciprocal vectors of the cell that is given."], "caution": "Some of these results are doubtful; see the notes after them.", "structure": {"cell": {"a": 10.304, "b": 4.31, "c": 13.369, "beta": 95.61}, "sites": [["Ba", "1a", 0, 0, 0], ["Ba", "1g", 0.5, 0, 0.5], ["Ba", "2n", 0.1855, 0.5, 0.2859], ["In", "2m", 0.1157, 0, 0.569], ["In", "2m", 0.3936, 0, 0.0582], ["In", "2n", 0.2023, 0.5, 0.833], ["In", "2n", 0.4125, 0.5, 0.7231], ["As", "2m", 0.0558, 0, 0.7639], ["As", "2m", 0.4274, 0, 0.2611], ["As", "2n", 0.2333, 0.5, 0.0347], ["As", "2n", 0.2702, 0.5, 0.5376]], "relaxed_in": "r²SCAN+rVV10", "starting_structure": "a calculated one from the Open Quantum Materials Database"}, "values": {"electron_frohlich_coupling": 0.286, "electron_polaron_binding_meV": 5.6, "electron_polaron_mass_m_e": 0.12, "hole_frohlich_coupling": 0.449, "hole_polaron_binding_meV": 9.1, "hole_polaron_mass_m_e": 0.26, "mean_longitudinal_polar_phonon_meV": 20}, "ground_state": {"method": "r²SCAN+rVV10", "program": "dft", "energy_above_hull_meV_per_atom": 0, "magnetic_order": "none"}, "notes_on_the_results": {"notes": ["ε∞ is 12.01 and ε₀ is 19.1, and 1/ε∞ − 1/ε₀, as a mean over directions, is 0.0307. The longitudinal polar modes that screen most lie between 10 and 26 meV.", "Electrons, at the zone-boundary point k = (0.5, 0, −0.5): the conductivity mass is 0.11, and α uses ⟨√m⟩² = 0.12. Summed over the polar modes, α is 0.29, and with a mean phonon of 20 meV the length √(ħ/2mω) is 40.9 Å. The polaron is bound by 5.6 meV, and its mass is 0.12.", "Holes, at the zone-boundary point k = (0.5, 0, −0.5): the conductivity mass is 0.23, and α uses ⟨√m⟩² = 0.31. Summed over the polar modes, α is 0.45, and with a mean phonon of 20 meV the length √(ħ/2mω) is 24.6 Å. The polaron is bound by 9.1 meV, and its mass is 0.26. With the band's anisotropy, the coupling is taken to add to the polaron's mass as α = 0.65 would in a round band. By direction and band, the masses run from about 0.096 to 0.86 or more, so one mass stands for them only roughly.", "With so narrow a calculated gap, ε∞ and a light band's mass can be far off, and the polarons' values with them.", "The remaining notes are on the crystal's structure and ground state.", "In r²SCAN+rVV10, a gap as narrow as this crystal's is often half the real one, or less."]}, "run_times": {"this_property": ["r²SCAN+rVV10 finite-difference Γ-point phonons with their ground state (20 atoms, 72 k-points): 13 min on 16 vCPUs (Intel Xeon).", "r²SCAN DFPT permittivity and Born charges with their ground state (20 atoms, 72 k-points, 120-point k-mesh for the density and further k-points of its own for the field's response): 9.1 min on 16 vCPUs (Intel Xeon).", "r²SCAN+rVV10 single point with band energies (20 atoms, 48 k-points, bands at 105 k-points): 41 s on 16 vCPUs (AMD EPYC).", "Together these used 6.1 vCPU-hours."]}}